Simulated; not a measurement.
{"material": "amorphous Al₀.₈B₀.₂O₁.₅ on monolayer MoS₂", "family": "amorphous insulators on monolayer channels", "design": {"channel": "MoS2", "host": "Al", "guest": "B", "share": 0.2, "nitrogen": 0}, "what": "one cell of amorphous Al₀.₈B₀.₂O₁.₅", "formula": "Al40B10O75", "method": "Quenched from the melt with the learned potential PET-MAD, which also gave the vibrations, and relaxed with its cell in r²SCAN (our DFT code). The gap with vibrations is from one snapshot, so its difference from the gap at rest is noisy. A gap is at Γ. It passes over one filled level for every 20 anions, and up to as many empty ones that are spread over fewer than ten atoms. Our DFT code is version 0.2.0, and VASP is version 6.6.1, in our patched build r10. PET-MAD gives forces in two ways, as the gradient of its energy and by a quicker direct prediction, which needn't agree with it. This cell was quenched with the gradient, and the glasses in the method's own check against measurements with the direct forces. The optical permittivity is from r²SCAN in VASP.", "check_against_measurements": {"summary": "This method failed its check, against 20 barriers for holes by photoemission on MoS₂ and WS₂ of one or more layers. A change of insulator was 1.31 eV off (root mean square), where 0.5 was allowed and predicting no change gives 1.28. The values were 1.0 eV off, and the worst, one each of TiO₂ and ZnO, 2.5 eV. Three changes of channel on silica were 0.95 eV off, against 0.57. Six conduction edges by internal photoemission were from 0.4 eV too low to 1.4 eV too high. These figures are from before hydrogen was tethered to the anions in the melt. The channel's gap, which the barrier for electrons subtracts, is unchecked, as are the density, the permittivity and the bonds.", "properties": {}}, "caveats": ["By our own rule, a cell is partly crystallised if its cations' strongest Bragg peak is over half a perfect crystal's. Glassy ones have 0.15 to 0.4 of it, and some lie between.", "The hybrid's gaps of these glasses can miss those of real films by about 2 eV either way. Silica's is 9.9 eV against a measured 8.9 (Afanas'ev and Stesmans, 2000)."], "quench_ps": 14.1, "partly_crystallised": false, "density_g_cm3": 2.534, "optical_permittivity_zz": 2.425, "gap_ev": {"r2scan": 4.237, "hse06": 5.35, "dielectric_dependent_pbe0": 7.741, "dielectric_dependent_pbe0_with_vibrations": 7.359}, "cations": {"Al": {"anions_around": 4.325, "median_bond_angstrom": 1.792}, "B": {"anions_around": 3.0, "median_bond_angstrom": 1.364}}, "largest_force_left_ev_angstrom": 0.053, "structure_from_learned_potential": {"lattice_angstrom": [[11.571, 0.0, 0.0], [0.0, 11.571, 0.0], [0.0, 0.0, 11.571]], "sites_fractional": [["Al", 0.7156, 0.6094, 0.9216], ["O", 0.4703, 0.679, 0.4159], ["O", 0.8012, 0.2173, 0.5357], ["O", 0.8571, 0.0323, 0.3724], ["Al", 0.3708, 0.7861, 0.4567], ["O", 0.534, 0.7483, 0.1432], ["O", 0.994, 0.929, 0.7874], ["Al", 0.7685, 0.2688, 0.1711], ["O", 0.8888, 0.4664, 0.631], ["B", 0.1209, 0.09, 0.4561], ["Al", 0.8352, 0.8442, 0.0259], ["O", 0.6129, 0.0931, 0.9674], ["O", 0.5368, 0.2934, 0.5479], ["Al", 0.2772, 0.1899, 0.2859], ["O", 0.0921, 0.429, 0.5729], ["Al", 0.3805, 0.8455, 0.909], ["O", 0.5171, 0.8026, 0.8616], ["O", 0.626, 0.1358, 0.653], ["O", 0.2016, 0.1476, 0.155], ["O", 0.6957, 0.5777, 0.7524], ["O", 0.9647, 0.8487, 0.0996], ["Al", 0.3288, 0.5077, 0.0498], ["O", 0.719, 0.8535, 0.126], ["B", 0.4925, 0.5742, 0.4506], ["O", 0.6087, 0.9612, 0.7789], ["Al", 0.6168, 0.9307, 0.4802], ["O", 0.1932, 0.4575, 0.0809], ["O", 0.6327, 0.3163, 0.1961], ["Al", 0.7459, 0.0992, 0.0255], ["O", 0.4294, 0.2467, 0.0429], ["Al", 0.5197, 0.0689, 0.8604], ["Al", 0.8258, 0.2433, 0.6937], ["O", 0.4431, 0.6293, 0.7329], ["Al", 0.0942, 0.8409, 0.5119], ["Al", 0.9321, 0.0412, 0.861], ["O", 0.9952, 0.6012, 0.5182], ["Al", 0.3519, 0.7622, 0.1436], ["Al", 0.0391, 0.7317, 0.1465], ["O", 0.6988, 0.586, 0.0892], ["O", 0.4569, 0.476, 0.1345], ["Al", 0.7183, 0.0249, 0.6967], ["Al", 0.0906, 0.3411, 0.4414], ["Al", 0.1356, 0.1697, 0.0159], ["O", 0.2937, 0.755, 0.8076], ["O", 0.4895, 0.4119, 0.7227], ["Al", 0.9429, 0.298, 0.9416], ["O", 0.5641, 0.5667, 0.9311], ["Al", 0.8216, 0.5702, 0.1776], ["O", 0.1906, 0.578, 0.6799], ["Al", 0.6429, 0.1911, 0.5096], ["O", 0.2121, 0.3286, 0.3605], ["O", 0.7061, 0.3336, 0.7263], ["O", 0.3621, 0.7728, 0.6111], ["O", 0.4675, 0.9147, 0.4538], ["B", 0.0937, 0.9228, 0.7305], ["O", 0.0775, 0.9918, 0.5015], ["Al", 0.2872, 0.0227, 0.1093], ["O", 0.3896, 0.2982, 0.2673], ["Al", 0.5906, 0.6393, 0.6675], ["O", 0.5715, 0.9352, 0.2265], ["O", 0.0118, 0.1535, 0.9196], ["O", 0.056, 0.6715, 0.8705], ["Al", 0.4521, 0.4203, 0.5701], ["O", 0.805, 0.7319, 0.9293], ["Al", 0.8391, 0.9075, 0.4553], ["O", 0.3569, 0.8889, 0.0558], ["Al", 0.1952, 0.6897, 0.3068], ["Al", 0.4642, 0.5131, 0.8318], ["O", 0.744, 0.106, 0.1772], ["O", 0.0406, 0.1916, 0.4628], ["O", 0.3854, 0.9943, 0.8566], ["O", 0.1107, 0.8177, 0.6652], ["O", 0.2698, 0.5631, 0.297], ["O", 0.7449, 0.9436, 0.575], ["O", 0.9063, 0.321, 0.7938], ["O", 0.9804, 0.412, 0.3669], ["O", 0.5585, 0.5496, 0.5491], ["O", 0.0442, 0.6877, 0.2957], ["O", 0.3583, 0.8189, 0.2883], ["O", 0.061, 0.2969, 0.0652], ["O", 0.3682, 0.0575, 0.2372], ["B", 0.6097, 0.8388, 0.1616], ["Al", 0.9564, 0.5883, 0.9422], ["O", 0.819, 0.6246, 0.3161], ["B", 0.0998, 0.4065, 0.0363], ["Al", 0.5653, 0.2773, 0.7072], ["Al", 0.247, 0.0618, 0.8501], ["O", 0.8364, 0.0998, 0.751], ["O", 0.8307, 0.509, 0.8986], ["O", 0.221, 0.1038, 0.4031], ["B", 0.3658, 0.7199, 0.7112], ["B", 0.2007, 0.4816, 0.6165], ["O", 0.4419, 0.4703, 0.4184], ["O", 0.4711, 0.2071, 0.8087], ["O", 0.179, 0.0021, 0.7333], ["O", 0.0267, 0.4453, 0.9513], ["O", 0.9479, 0.6157, 0.0941], ["O", 0.8318, 0.9889, 0.9616], ["O", 0.195, 0.7435, 0.1587], ["O", 0.8531, 0.417, 0.1956], ["O", 0.3602, 0.438, 0.9123], ["Al", 0.543, 0.6007, 0.083], ["Al", 0.3251, 0.4285, 0.3244], ["O", 0.6022, 0.7903, 0.6696], ["O", 0.2982, 0.4272, 0.586], ["B", 0.9823, 0.5042, 0.5771], ["O", 0.6288, 0.0766, 0.411], ["Al", 0.376, 0.2815, 0.9112], ["O", 0.1919, 0.0223, 0.9869], ["Al", 0.4921, 0.3219, 0.1559], ["Al", 0.148, 0.6969, 0.7615], ["Al", 0.8011, 0.4561, 0.757], ["Al", 0.9349, 0.6649, 0.3964], ["O", 0.2108, 0.7719, 0.4403], ["O", 0.8187, 0.2418, 0.0233], ["O", 0.2419, 0.2103, 0.8931], ["O", 0.3759, 0.6519, 0.0385], ["O", 0.8646, 0.2563, 0.3015], ["Al", 0.4405, 0.946, 0.3029], ["O", 0.7129, 0.8705, 0.3772], ["B", 0.5757, 0.8455, 0.7706], ["O", 0.9484, 0.8078, 0.4663], ["Al", 0.8926, 0.1681, 0.4219], ["Al", 0.7107, 0.0048, 0.2841], ["B", 0.9052, 0.37, 0.2907]]}, "structure_after_r2scan": {"lattice_angstrom": [[11.44, -0.217, -0.05], [-0.217, 11.592, -0.324], [-0.05, -0.324, 11.808]], "sites_fractional": [["Al", 0.7216, 0.6061, 0.9229], ["O", 0.4673, 0.6868, 0.4307], ["O", 0.8045, 0.213, 0.538], ["O", 0.8611, 0.028, 0.3656], ["Al", 0.3755, 0.7912, 0.487], ["O", 0.5406, 0.7475, 0.1338], ["O", 0.9808, 0.92, 0.783], ["Al", 0.7683, 0.2683, 0.1721], ["O", 0.9007, 0.471, 0.6413], ["B", 0.1231, 0.0959, 0.4543], ["Al", 0.8311, 0.8499, 0.0326], ["O", 0.6052, 0.0881, 0.9756], ["O", 0.5399, 0.2957, 0.5434], ["Al", 0.2756, 0.1925, 0.2837], ["O", 0.0954, 0.4368, 0.5669], ["Al", 0.3781, 0.8574, 0.9079], ["O", 0.5171, 0.8167, 0.875], ["O", 0.6185, 0.1336, 0.6405], ["O", 0.1983, 0.1472, 0.1528], ["O", 0.7021, 0.5666, 0.7586], ["O", 0.959, 0.8457, 0.1101], ["Al", 0.3341, 0.4977, 0.0483], ["O", 0.72, 0.8766, 0.139], ["B", 0.4911, 0.5824, 0.4598], ["O", 0.5986, 0.9699, 0.7763], ["Al", 0.6127, 0.9411, 0.4538], ["O", 0.2031, 0.4397, 0.0902], ["O", 0.6334, 0.3171, 0.196], ["Al", 0.7429, 0.0977, 0.0254], ["O", 0.4296, 0.2483, 0.0382], ["Al", 0.5169, 0.0757, 0.863], ["Al", 0.8235, 0.2342, 0.6953], ["O", 0.4463, 0.6303, 0.7436], ["Al", 0.0973, 0.849, 0.5131], ["Al", 0.9191, 0.0343, 0.8548], ["O", 0.9923, 0.6033, 0.5177], ["Al", 0.339, 0.7561, 0.124], ["Al", 0.0348, 0.7329, 0.155], ["O", 0.705, 0.5791, 0.0886], ["O", 0.4631, 0.4767, 0.1316], ["Al", 0.7025, 0.0195, 0.6825], ["Al", 0.093, 0.3438, 0.4381], ["Al", 0.1291, 0.1642, 0.0176], ["O", 0.293, 0.7568, 0.8119], ["O", 0.4896, 0.4124, 0.7179], ["Al", 0.9417, 0.2893, 0.9408], ["O", 0.5672, 0.5636, 0.9303], ["Al", 0.8265, 0.5626, 0.1754], ["O", 0.2011, 0.5872, 0.6732], ["Al", 0.6439, 0.1924, 0.5057], ["O", 0.2128, 0.3309, 0.3564], ["O", 0.708, 0.3291, 0.7242], ["O", 0.3815, 0.782, 0.6332], ["O", 0.4594, 0.9185, 0.446], ["B", 0.083, 0.9182, 0.7302], ["O", 0.0839, 0.9991, 0.5029], ["Al", 0.2782, 0.0206, 0.1065], ["O", 0.3886, 0.3034, 0.2609], ["Al", 0.601, 0.6375, 0.6839], ["O", 0.5584, 0.9354, 0.227], ["O", 0.007, 0.1474, 0.9144], ["O", 0.0586, 0.6616, 0.8654], ["Al", 0.4572, 0.4226, 0.5666], ["O", 0.7791, 0.7446, 0.937], ["Al", 0.8347, 0.9046, 0.445], ["O", 0.3464, 0.8868, 0.0518], ["Al", 0.2137, 0.7038, 0.3027], ["Al", 0.4617, 0.5108, 0.8316], ["O", 0.7479, 0.1086, 0.1742], ["O", 0.0411, 0.1947, 0.4588], ["O", 0.3786, 0.0009, 0.8599], ["O", 0.1067, 0.8145, 0.6633], ["O", 0.2686, 0.5672, 0.3015], ["O", 0.7307, 0.9411, 0.5585], ["O", 0.907, 0.3156, 0.7964], ["O", 0.9871, 0.4163, 0.3664], ["O", 0.5575, 0.5599, 0.5565], ["O", 0.0564, 0.7063, 0.3035], ["O", 0.3467, 0.8044, 0.2703], ["O", 0.0533, 0.2887, 0.0699], ["O", 0.3564, 0.0501, 0.2365], ["B", 0.6057, 0.8442, 0.1617], ["Al", 0.9779, 0.572, 0.9472], ["O", 0.8297, 0.625, 0.3108], ["B", 0.1044, 0.3936, 0.0445], ["Al", 0.5617, 0.2773, 0.7013], ["Al", 0.2387, 0.06, 0.8526], ["O", 0.8249, 0.0914, 0.7475], ["O", 0.8416, 0.5118, 0.8998], ["O", 0.223, 0.1122, 0.4009], ["B", 0.373, 0.7204, 0.7241], ["B", 0.2068, 0.4872, 0.6109], ["O", 0.4438, 0.476, 0.4194], ["O", 0.4748, 0.2097, 0.8085], ["O", 0.1674, 0.0025, 0.735], ["O", 0.0391, 0.4329, 0.9564], ["O", 0.9541, 0.6089, 0.0941], ["O", 0.8299, 0.988, 0.9644], ["O", 0.1874, 0.7284, 0.1448], ["O", 0.8583, 0.4122, 0.1986], ["O", 0.3594, 0.4313, 0.9087], ["Al", 0.5499, 0.5992, 0.08], ["Al", 0.3243, 0.4347, 0.3214], ["O", 0.6289, 0.784, 0.7036], ["O", 0.3023, 0.4299, 0.5825], ["B", 0.9861, 0.5099, 0.5775], ["O", 0.6329, 0.082, 0.3991], ["Al", 0.3754, 0.2787, 0.9106], ["O", 0.1834, 0.0176, 0.984], ["Al", 0.4931, 0.3244, 0.1539], ["Al", 0.146, 0.6986, 0.7579], ["Al", 0.8091, 0.4526, 0.7594], ["Al", 0.9445, 0.6673, 0.3969], ["O", 0.2226, 0.7852, 0.4496], ["O", 0.8151, 0.2413, 0.0224], ["O", 0.2368, 0.2073, 0.8983], ["O", 0.3756, 0.6408, 0.0326], ["O", 0.8575, 0.26, 0.3092], ["Al", 0.4227, 0.937, 0.2973], ["O", 0.7088, 0.8694, 0.361], ["B", 0.5831, 0.8499, 0.7881], ["O", 0.9463, 0.8122, 0.4694], ["Al", 0.8904, 0.1677, 0.419], ["Al", 0.7175, 0.9975, 0.2662], ["B", 0.9062, 0.3709, 0.2948]]}, "run_times": ["r²SCAN and HSE06 on the channel in our DFT code, 2 runs (3 to 12 atoms): 8 to 30 s each on 16 vCPUs (AMD EPYC, Intel Xeon).", "melt and quench of the film with PET-MAD, 16 runs (152 atoms): 932 to 2,640 s each on 4 vCPUs (AMD EPYC, Intel Xeon).", "relaxation of the sheet on the film with PET-MAD and D3, 16 runs (188 atoms): 267 to 714 s each on 4 vCPUs (AMD EPYC, Intel Xeon).", "r²SCAN+rVV10 relaxation of the stack in our DFT code, 16 runs (188 atoms): 43 to 129 s each on 16 vCPUs (AMD EPYC, Intel Xeon).", "melt, quench and vibrations of the glass with PET-MAD, on its energy's gradient, 6 runs (125 atoms): 3,114 to 3,451 s each on 4 vCPUs (Intel Xeon).", "r²SCAN relaxation of the glass in our DFT code, 6 runs (125 atoms): 137 to 640 s each on 16 vCPUs (AMD EPYC, Intel Xeon).", "levels of the glass in our DFT code, once with HSE06 and twice with dielectric-dependent PBE0, 6 runs (125 atoms): 153 to 411 s each on 16 vCPUs (AMD EPYC, Intel Xeon)."]}